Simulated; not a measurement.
{"formula": "Nb2Ni2Ir", "space_group": "P4/mbm", "property": "orbital make-up of the electronic states", "method": {"name": "r²SCAN, with Löwdin's projections of the states", "program": "our DFT code", "known_error": "In our tests on 61 crystals, our DFT code and VASP agreed within 0.05 eV on a centre and 1 point on a share nine times in ten, but another choice of orbitals often changes a share by 10 to 60% of itself, and typically moves a centre by 0.1 eV, or by 0.3 for an early metal's d and 0.7 for a metal's p."}, "notes": ["Our DFT code projects the states on free atoms' orbitals, made orthogonal by Löwdin's method, and our own script averages over energy, so counts and shares are approximate.", "A shell's centre is the mean energy of the middle 80% of its filled states, over all its element's atoms, and its marks are the means around their 10% and 90% points. Its count includes its share of the bonds, so a formally empty shell has one too.", "Energies are from the Fermi level, and states are counted down to −12 eV, or −17 for Nb 4d. A shell may have gaps between its marks, so its centre is a mean and needn't be a level. Weight in a distant band can pull a mark far out, and the centre too.", "Densities of states are of both spins, and are converged to about 5%, except beside narrow peaks and in dips. Those at the Fermi level are averaged over about 0.1 eV, so beside a steep edge they take in its tail.", "The rest of the states lies in shells that aren't named, such as most elements' outer s, or in no orbital, as between the atoms. Most metals' empty p shells aren't projected on, so their neighbours' counts and shares take in part of that weight.", "These states are calculated without spin–orbit coupling, which would split Ir 5d."], "values": {"filled_shells": {"Nb 4d": {"electrons_per_atom": 4.3, "centre_eV": -3.14, "lower_mark_eV": -5.5, "upper_mark_eV": -0.7}, "Ni 3d": {"electrons_per_atom": 8.7, "centre_eV": -2.87, "lower_mark_eV": -4.5, "upper_mark_eV": -1.3}, "Ir 5d": {"electrons_per_atom": 7.9, "centre_eV": -3.3, "lower_mark_eV": -5.1, "upper_mark_eV": -1.4}}, "states_at_the_fermi_level_per_eV_per_atom": 0.38, "mean_states_per_eV_per_atom_in_ranges_from_the_fermi_level": {"−1.5 to 0 eV": 0.77, "−0.3 to 0 eV": 0.31, "0 to 0.3 eV": 0.67, "0 to 1.5 eV": 0.8}, "shares_at_the_fermi_level_percent": {"Nb 4d": 49, "Ni 3d": 25, "Ir 5d": 8, "the rest": 17}, "states_at_the_fermi_level_per_eV_per_atom_of_its_element": {"Nb 4d": 0.47, "Ni 3d": 0.24, "Ir 5d": 0.15}}, "structure": {"cell": {"a": 6.699, "c": 3.134}, "sites": [["Nb", "4g", 0.1772, 0.6772, 0], ["Ni", "4h", 0.3753, 0.8753, 0.5], ["Ir", "2b", 0, 0, 0.5]], "relaxed_in": "r²SCAN", "starting_structure": "a calculated one from the Alexandria database"}, "ground_state": {"method": "r²SCAN", "program": "our DFT code", "energy_above_hull_meV_per_atom": 32, "magnetic_order": "none"}, "notes_on_the_results": {"notes": ["Within 1.5 eV of the Fermi level the density of states, per eV and atom and averaged over about 0.1 eV, is highest (1.25) at −1.10 eV. Within 1.5 eV of the Fermi level it is lowest (0.30) at −0.20 eV."]}, "run_times": {"this_property": ["Our DFT code, r²SCAN single point with density of states (10 atoms, 396 k-points, 2,100-point k-mesh for the density of states): 21 s on 16 vCPUs (AMD EPYC)."]}}